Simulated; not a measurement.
{"formula": "Y2MgNi9", "space_group": "R3m", "property": "relaxed structure and formation energy", "method": {"name": "r²SCAN", "program": "dft", "known_error": "On magnetic metals in our tests, it missed measured formation enthalpies by 0.08 eV per atom and volumes by 2% on average. Its competing phases and elements may have used any of our builds. Put on one zero, their energies agreed within 0.13 meV per atom in nine of ten, but about one magnetic run in fifty ended in another state."}, "notes": ["A learned potential took the relaxation's first steps, and DFT finished it. No distortion of lower symmetry was looked for, except any that an order of spins or orbitals brings, so the crystal may be unstable against one.", "The hull is built from a list of measured and predicted phases of these elements, in the same method. Most of those were relaxed by a learned potential and then loosely by DFT, which in a few left the potential's cell as it was.", "In our tests the cohesive energies of 22 transition metals missed by 0.4 eV per atom on average, and a compound carries its elements' errors in proportion.", "The states at the Fermi level are averaged over about 0.1 eV.", "A label such as Y1 counts that element's sites, in the structure's order.", "The formation energy is relative to hcp Y (ferromagnetic in r²SCAN, unlike the real metal; the moments lower that metal by about 40 meV per Y atom), hcp Mg and ferromagnetic fcc Ni.", "Our list of phases has no other structure of this formula, so none was compared."], "caution": "Some of these results are doubtful; see the notes after them.", "values": {"formation_energy_eV_per_atom": -0.311, "energy_above_hull_meV_per_atom": 4, "cohesive_energy_eV_per_atom": 4.63, "band_gap_eV": 0.0, "states_at_fermi_level_per_eV_per_atom": 0.71, "unenhanced_sommerfeld_coefficient_mJ_per_K2_per_mol_of_atoms": 1.66, "density_g_per_cm3": 7.44, "volume_Å3_per_atom": 13.58, "magnetic_order": "ferromagnetic", "kind_of_order_is_decided_in_this_method": true, "net_moment_μB_per_formula_unit": 2.56, "dimensions_of_bonding": 3, "is_polar": true, "nearest_neighbours_Å": {"Ni–Ni": 2.39, "Mg–Ni": 2.78, "Y–Ni": 2.82}, "neighbours": {"Y1": "12 Ni (6 at 2.83, 3 at 2.87 and 3 at 2.92 Å), 3 Mg at 3.06 Å and 1 Y at 3.52 Å", "Y2": "18 Ni (6 at 2.82, 6 at 3.06 and 6 at 3.20 Å), 1 Mg at 3.20 Å and 1 Y at 3.52 Å", "Mg": "12 Ni (6 at 2.78, 3 at 2.88 and 3 at 3.00 Å) and 4 Y (3 at 3.06 and 1 at 3.20 Å)", "Ni1 and Ni3": "9 Ni (6 at 2.39 to 2.43 and 3 at 2.81 Å) and 3 Y at 2.82 Å", "Ni2": "6 Ni (3 at 2.43 and 3 at 2.47 Å), 3 Y at 2.87 Å and 3 Mg at 2.88 Å [icosahedron]", "Ni4": "7 Ni at 2.39 to 2.47 Å, 4 Y (2 at 2.83 and 2 at 3.20 Å) and 1 Mg at 3.00 Å [icosahedron]", "Ni5": "7 Ni (5 at 2.43 and 2 at 2.44 Å), 2 Mg at 2.78 Å and 3 Y (1 at 2.92 and 2 at 3.06 Å) [icosahedron]"}, "lowest_mixture_of_other_formulas": [{"formula": "YNi5", "space_group": "P6/mmm", "share_of_atoms": 0.5, "formation_energy_eV_per_atom": -0.292, "structure_is_from": "the Materials Project"}, {"formula": "YMgNi4", "space_group": "F-43m", "share_of_atoms": 0.5, "formation_energy_eV_per_atom": -0.337, "structure_is_from": "the Materials Project"}], "energy_above_that_mixture_meV_per_atom": 4}, "structure": {"cell": {"a": 4.871, "c": 23.786}, "sites": [["Y", "3a", 0, 0, 0], ["Y", "3a", 0, 0, 0.1478], ["Mg", "3a", 0, 0, 0.2824], ["Ni", "3a", 0, 0, 0.4757], ["Ni", "3a", 0, 0, 0.6422], ["Ni", "3a", 0, 0, 0.8092], ["Ni", "9b", 0.1656, 0.8344, 0.394], ["Ni", "9b", 0.1667, 0.8333, 0.5591]], "relaxed_in": "r²SCAN", "before_relaxation": {"source": "a guess, made by putting other elements into another crystal's structure, and relaxing or resizing it with learned potentials", "space_group": "R3m", "cell": {"a": 4.876, "c": 23.722}, "sites": [["Y", "3a", 0, 0, 0], ["Y", "3a", 0, 0, 0.1468], ["Mg", "3a", 0, 0, 0.2818], ["Ni", "3a", 0, 0, 0.4763], ["Ni", "3a", 0, 0, 0.6426], ["Ni", "3a", 0, 0, 0.81], ["Ni", "9b", 0.1656, 0.8344, 0.3943], ["Ni", "9b", 0.1665, 0.8335, 0.5594]]}}, "notes_on_the_results": {"notes": ["The relaxed crystal is itself among the listed phases, one built by analogy with a form of Pr₂MgNi₉.", "DFT often gives a metal weak moments that the real one lacks, so this one's may not be real."]}, "run_times": {"relaxation_and_ground_state": ["The learned potential PET-OMat, first guess at the structure, which DFT may not use (12 atoms): 8 s on 4 vCPUs (AMD EPYC).", "r²SCAN single point, 10 runs (12 atoms): from 11 s (64 k-points, spin-polarised) to 34 s (196 k-points, spin-polarised, light settings) on 4 vCPUs (Intel Xeon), summing to 4.5 min.", "r²SCAN single point, 6 runs: from 13 s (12 atoms, 784 k-points) to 60 s (24 atoms, 392 k-points, spin-polarised) on 16 vCPUs, summing to 3.0 min.", "r²SCAN relaxation, 2 runs (12 atoms, 256 k-points, 4 steps): 15 s and 19 s (spin-polarised) on 16 vCPUs (AMD EPYC).", "r²SCAN single point with band energies (12 atoms, 784 k-points, bands at 154 k-points, spin-polarised): 54 s on 16 vCPUs (AMD EPYC).", "Together these used 90 vCPU-minutes."]}}